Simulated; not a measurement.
{"material": "amorphous Ta₆₁Bi₃₉ oxide", "nominal_atomic_percent": {"Bi": 12.54, "O": 67.85, "Ta": 19.61}, "how_its_cells_were_made": "The learned potential PET-MAD-S 1.6 cooled 6 melts of about 100 atoms (starting temperature 4300 to 4400 K) at 96 to 98 K/ps, with its pressure corrected to DFT's, to 45% of their starting temperature, and then to 300 K in a few ps. VASP, in r²SCAN+rVV10 without spin, then relaxed each glass's atoms and volume at 0 K. Springs kept the hot anions from pairing. So fast a quench leaves more disorder than a real glass has, and the composition may really crystallise or unmix.", "cell": "Number 1 of 6. One cell's values scatter about the glass's.", "atoms_in_the_cell": {"Bi": 12, "O": 68, "Ta": 20}, "structure": {"method": "A learned potential's quench, last relaxed in r²SCAN+rVV10 by our DFT code.", "cubic_cell_side_angstrom": 11.253, "positions_angstrom": {"Bi": [[6.65, 0.32, 9.86], [5.3, 2.45, 6.22], [0.24, 10.77, 2.0], [6.95, 5.46, 1.12], [4.51, 10.4, 6.5], [3.16, 2.81, 1.2], [2.18, 6.63, 0.9], [0.15, 1.69, 7.6], [6.95, 6.83, 8.0], [10.88, 6.49, 7.48], [10.11, 3.61, 3.5], [5.95, 5.53, 4.69]], "O": [[9.74, 9.08, 10.44], [2.04, 0.71, 1.46], [6.57, 1.79, 4.3], [2.05, 10.07, 10.17], [4.39, 3.62, 9.92], [3.68, 1.06, 10.83], [9.0, 9.13, 1.98], [0.91, 10.93, 6.63], [7.2, 10.94, 5.67], [1.63, 3.06, 5.71], [9.65, 2.91, 8.45], [3.05, 9.32, 7.58], [4.14, 4.57, 5.36], [5.22, 2.3, 1.54], [6.07, 8.57, 8.88], [1.03, 4.77, 7.86], [3.71, 5.64, 8.01], [4.03, 10.01, 2.15], [1.04, 4.71, 0.74], [7.12, 9.91, 11.15], [0.43, 2.32, 3.38], [9.01, 5.4, 6.99], [1.81, 3.02, 9.77], [0.23, 8.66, 8.39], [2.09, 5.95, 10.05], [10.68, 5.96, 9.57], [5.88, 8.41, 1.49], [10.13, 0.79, 5.99], [6.56, 4.16, 3.18], [3.78, 5.14, 0.7], [8.61, 5.27, 10.91], [8.31, 1.44, 10.56], [6.53, 4.22, 6.6], [5.02, 1.24, 8.23], [3.91, 7.47, 10.91], [4.35, 8.97, 4.99], [8.96, 7.82, 4.44], [2.21, 0.74, 8.45], [7.59, 7.5, 11.15], [8.47, 6.16, 2.46], [8.91, 7.62, 8.61], [0.97, 11.19, 4.05], [3.42, 3.09, 7.49], [7.79, 3.33, 1.01], [9.25, 3.13, 5.46], [2.72, 7.84, 3.27], [10.49, 7.17, 0.89], [9.52, 9.42, 6.57], [10.86, 11.15, 8.81], [6.65, 9.23, 3.64], [3.23, 2.56, 3.38], [8.04, 10.62, 8.59], [8.82, 1.94, 3.23], [11.2, 8.93, 3.47], [1.82, 6.1, 5.55], [0.75, 8.6, 5.76], [1.64, 9.4, 1.26], [5.03, 6.69, 3.14], [5.79, 6.21, 10.01], [10.52, 3.32, 10.8], [6.81, 8.16, 6.29], [7.59, 1.85, 6.76], [9.24, 10.66, 4.27], [3.33, 0.67, 5.43], [7.45, 3.8, 9.02], [0.02, 6.36, 3.44], [7.1, 0.37, 2.02], [4.64, 9.94, 10.77]], "Ta": [[9.36, 7.14, 10.61], [1.28, 7.47, 4.36], [10.99, 10.24, 5.27], [9.78, 7.46, 2.73], [8.4, 1.16, 5.07], [2.68, 4.68, 6.7], [3.49, 1.97, 9.14], [7.28, 9.79, 1.78], [3.04, 10.54, 0.52], [1.55, 10.04, 8.38], [6.81, 2.31, 2.45], [0.69, 4.45, 10.17], [8.69, 3.24, 10.38], [8.31, 3.65, 7.23], [4.04, 5.47, 9.97], [4.66, 8.54, 3.21], [9.63, 9.69, 8.66], [5.64, 8.31, 10.7], [2.02, 1.73, 4.44], [7.91, 9.21, 5.27]]}}, "density": {"method": "The volume that VASP's r²SCAN+rVV10 gave after the learned potential's quench.", "known_error": "It was 4% from the measured density (root mean square) in 45 oxide glasses and dense films.", "g_per_cm3": 8.41}, "thermal_conductivity": {"method": "Calculated by the harmonic theory of Allen and Feldman, in r²SCAN+rVV10 without spin, by our plane-wave PAW DFT code. That relaxed the cell's atoms again at its volume, to 0.003 eV/Å, and found its force constants by perturbation theory, at 500 eV and Γ. They were interpolated to 4×4×4 wavevectors, with the long-ranged forces of the Born charges. A mode's diffusivity sums its couplings to the others by the heat flux, and we gave that sum's delta function a Gaussian's standard deviation of 1 meV, which is four spacings of the lower half of the modes. The modes have Bose–Einstein statistics, and the structure is frozen at every temperature. Anharmonicity, the long free paths of sound waves, any electrons' heat and a film's interfaces are left out.", "known_error": "It usually reads low, and it failed its check on films. For about 55 bulk oxide glasses at room temperature, it gave a median 0.8 of the measured value, and 0.65 to 1.1 for eight in ten. About a quarter of those were measured as diffusivities, which we multiplied by our own heat capacities. For 19 oxide and nitride films the median was 0.8 too, but that range was 0.5 to 1.6, and it predicted the changes between one laboratory's films no better than assuming none. In–Zn and In–Ga–Zn oxides read 0.45 to 0.75, and no oxide of Hf or Zr could be checked. Other temperatures are nearly unchecked, and the cold values can be much lower still, as Si₃N₄'s was at 100 K.", "at_300_k_w_per_m_k": 0.641, "along_x_y_and_z_at_300_k_w_per_m_k": [0.613, 0.67, 0.64], "by_temperature_w_per_m_k": {"100 K": 0.322, "150 K": 0.437, "200 K": 0.526, "250 K": 0.592, "300 K": 0.641, "400 K": 0.704, "500 K": 0.74, "600 K": 0.762}}, "dielectric_response": {"method": "Perturbation theory in r²SCAN+rVV10 by our DFT code, on a shifted 2×2×2 mesh, with the ions' part from the harmonic modes at Γ. One soft mode can dominate that part in a cell.", "known_error": "These weren't themselves checked against measurements. In 356 oxide cells both constants were a median 2% above those of a method in VASP, whose static constant erred by about 25% against measured oxides. That one was 1.6 to 1.8 times too high for five of nine films with much La or Zr, and only 0.4 to 0.6 of the four highest measured constants, those of Nb₂O₅, SrTa₂O₆, LaLuO₃ and a bismuth borate.", "electronic_dielectric_constant": 4.86, "static_dielectric_constant": 27.3, "mean_born_charges_e": {"Bi": 4.39, "O": -2.64, "Ta": 6.35}}, "run_times": ["r²SCAN+rVV10 relaxation, perturbation theory with a field and Allen–Feldman sums in our DFT code (100 atoms): 632 s on 16 vCPUs (AMD EPYC)."]}